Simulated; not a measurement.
{"formula": "SrCdIn2Cl6", "space_group": "P4mm", "property": "band gap", "method": {"name": "HSE06, without phonons or spin–orbit coupling, but for the values that name the coupling", "program": "dft"}, "structure": {"cell": {"a": 7.423, "c": 5.677}, "sites": [["Sr", "1a", 0, 0, 0], ["Cd", "1b", 0.5, 0.5, 0.0046], ["In", "2c", 0.5, 0, 0.5767], ["Cl", "1a", 0, 0, 0.4866], ["Cl", "1b", 0.5, 0.5, 0.4382], ["Cl", "4d", 0.262, 0.262, 0.8918]], "relaxed_in": "r²SCAN+rVV10", "starting_structure": "a calculated one from the Alexandria database"}, "values": {"band_gap_eV": 4.13, "gap_type": "indirect", "valence_top_at": "M", "conduction_bottom_at": "Z", "least_direct_gap_eV": 4.55, "least_direct_gap_at": "Z", "band_gap_with_spin_orbit_eV": 4.1}, "ground_state": {"method": "r²SCAN+rVV10", "program": "dft", "energy_above_hull_meV_per_atom": 99, "band_gap_eV": 3.51, "magnetic_order": "none"}, "notes_on_the_results": {"notes": ["The gap with spin–orbit coupling is HSE06's, less the 0.03 eV that the coupling takes from the gap in r²SCAN on this structure."], "on_the_method": {"known_error": "In our tests on ten ionic halides to which it gave 4 to 6 eV, HSE06 was 1.1 to 2.6 eV narrower than the measured band gap."}}, "run_times": {"this_property": ["HSE06 single point (10 atoms, 16 k-points): 13 s on 16 vCPUs (Intel Xeon).", "r²SCAN single point, 2 runs (10 atoms): 8 s (36 k-points) and 15 s (175 k-points) on 4 vCPUs (Intel Xeon).", "r²SCAN single point with band energies, 3 runs (10 atoms, 36 k-points): from 8 s (bands at 6 k-points) to 20 s (bands at 40 k-points) on 4 vCPUs (Intel Xeon), summing to 45 s.", "r²SCAN+SOC single point with band energies (10 atoms, 36 k-points, with a search for the band edges over many further k-points): 44 s on 16 vCPUs (Intel Xeon).", "Together these used 20 vCPU-minutes.", "Of these, the runs added for a study of the band edges with spin–orbit coupling (methods run: r²SCAN, r²SCAN+SOC) used 16 vCPU-minutes.", "A calculation may also rest on runs that weren't added for it."]}}